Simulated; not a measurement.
{"formula": "EuCr2F12", "space_group": "P-1", "property": "relaxed structure and formation energy", "method": {"name": "r²SCAN+U+rVV10 (U = 1 eV on Cr)", "program": "dft", "known_error": "On oxides and halides with a U in our tests, it missed measured formation enthalpies by 0.03 eV per atom and volumes by 2% on average; but in 131 F-rich crystals, r²SCAN+rVV10, mostly without a U, made every volume smaller than the measured one, by 6% on average. Its competing phases and elements may have used any of our builds. Put on one zero, their energies agreed within 0.13 meV per atom in nine of ten, but about one magnetic run in fifty ended in another state."}, "notes": ["The hull is built from a list of measured and predicted phases of these elements, in the same method. Most of those were relaxed by a learned potential and then loosely by DFT, which in a few left the potential's cell as it was.", "The energies of the metals with a U, and of O₂, F₂ and Cl₂, each have a shift that is fitted to measured formation enthalpies.", "In our tests on fluorides of Cr and Co, the method favoured the metal's higher valence by about 0.2 eV per metal atom, which bears on the energy above the hull.", "A label such as Cr1 counts that element's sites, in the structure's order.", "r²SCAN can make the volume of a compound of divalent Eu 5% too small. It also binds trivalent Eu too weakly, by about 0.6 eV for each Eu atom beyond its usual error, in our test against measurement.", "r²SCAN+U+rVV10 can choose the wrong magnetic order, or give one to a crystal that really has none.", "With a U, an order of the d orbitals can distort a crystal far more than it really does."], "caution": "Some of these results are doubtful; see the notes after them.", "structure": {"cell": {"a": 4.689, "b": 9.253, "c": 9.734, "alpha": 119.61, "beta": 93.65, "gamma": 99.68}, "sites": [["Eu", "2i", 0.0023, 0.2321, 0.0103], ["Cr", "2i", 0.2708, 0.336, 0.7367], ["Cr", "2i", 0.3196, 0.8247, 0.7266], ["F", "2i", 0.027, 0.3156, 0.2845], ["F", "2i", 0.0745, 0.7744, 0.2556], ["F", "2i", 0.1352, 0.3953, 0.6104], ["F", "2i", 0.1517, 0.911, 0.632], ["F", "2i", 0.1679, 0.5207, 0.9078], ["F", "2i", 0.1842, 0.98, 0.9144], ["F", "2i", 0.3369, 0.0056, 0.2027], ["F", "2i", 0.3609, 0.1648, 0.5851], ["F", "2i", 0.3781, 0.5219, 0.1997], ["F", "2i", 0.3921, 0.2749, 0.8843], ["F", "2i", 0.4356, 0.6694, 0.5704], ["F", "2i", 0.4627, 0.7655, 0.8714]], "relaxed_in": "r²SCAN+U+rVV10 (U = 1 eV on Cr)", "before_relaxation": {"source": "a guess, made by putting other elements into another crystal's structure, and relaxing or resizing it with learned potentials", "space_group": "P-1", "cell": {"a": 5.22, "b": 5.671, "c": 9.057, "alpha": 105.84, "beta": 90.05, "gamma": 116.73}, "sites": [["Eu", "1a", 0, 0, 0], ["Cr", "2i", 0.2555, 0.4833, 0.7283], ["F", "2i", 0.0252, 0.7189, 0.4194], ["F", "2i", 0.0296, 0.2779, 0.8591], ["F", "2i", 0.0942, 0.7252, 0.7993], ["F", "2i", 0.4423, 0.294, 0.7119], ["F", "2i", 0.4776, 0.2732, 0.0856], ["F", "2i", 0.4838, 0.6975, 0.6282]]}}, "values": {"formation_energy_eV_per_atom": -2.823, "energy_above_hull_meV_per_atom": 45, "band_gap_eV": 0.0, "states_at_fermi_level_per_eV_per_atom": 0.44, "unenhanced_sommerfeld_coefficient_mJ_per_K2_per_mol_of_atoms": 1.03, "density_g_per_cm3": 4.51, "volume_Å3_per_atom": 11.89, "magnetic_order": "ferromagnetic", "kind_of_order_is_decided_in_this_method": false, "net_moment_μB_per_formula_unit": 9.0, "dimensions_of_bonding": 2, "is_polar": false, "nearest_neighbours_Å": {"Cr–F": 1.69, "Eu–F": 2.32}, "neighbours": {"Eu": "10 F at 2.32 to 2.68 Å [2 more F at 3.20 to 3.28 Å]", "Cr1": "6 F at 1.69 to 1.87 Å [CrF₆ octahedron, uneven bonds, angles 80 to 97°]", "Cr2": "6 F at 1.70 to 1.92 Å [CrF₆ octahedron, uneven bonds, angles 79 to 101°]", "F1, F2, F5, F7 and F10": "1 Cr at 1.79 to 1.87 Å and 1 Eu at 2.32 to 2.56 Å", "F3, F4, F8 and F11": "1 Cr at 1.69 to 1.72 Å", "F6 and F12": "1 Cr at 1.87 to 1.92 Å and 2 Eu at 2.38 to 2.68 Å", "F9": "1 Cr at 1.78 Å and 1 Eu at 2.61 Å"}, "shortest_distances_of_other_pairs_Å": {"Eu–Cr": 3.27}, "lowest_mixture_of_other_formulas": [{"formula": "EuCrF7", "space_group": "P2_1/c", "share_of_atoms": 0.6, "formation_energy_eV_per_atom": -3.254, "structure_is_by_analogy": true}, {"formula": "CrF5", "space_group": "Pbcm", "share_of_atoms": 0.4, "formation_energy_eV_per_atom": -2.287, "structure_is_from": "the Materials Project"}], "energy_above_that_mixture_meV_per_atom": 45}, "notes_on_the_results": {"notes": ["DFT reaches this structure both by itself and after a learned potential has taken the relaxation's first steps. No distortion of lower symmetry was looked for, except any that an order of spins or orbitals brings, so the crystal may be unstable against one.", "The states at the Fermi level are averaged over about 0.1 eV. Its bands overlap so little that this average may be what gives it most of them, so they and the Sommerfeld coefficient are only rough.", "The crystal's relaxation began in space group P-1 with 15 atoms in the primitive cell, and didn't keep that symmetry.", "Through its 10 F, Eu shares a face with 1 Cr, edges with 1 Eu and 1 Cr, and corners with 2 Eu and 5 Cr. Through its 6 F, Cr1 shares an edge with 1 Eu, and corners with 2 Eu. Through its 6 F, Cr2 shares a face with 1 Eu, and corners with 3 Eu.", "The strongest bonds, judged by their lengths, form layers, and the shortest contact between those is F–F at 2.67 Å.", "The formation energy is relative to distorted bcc Eu (antiferromagnetic in r²SCAN+rVV10), Cr's fitted energy and F₂'s fitted energy.", "Another structure of this formula, one built by analogy with a form of CaCr₂F₁₂, in space group P-1 too but with its atoms arranged differently, lies 19 meV per atom above the crystal.", "Its Eu has a moment of about 6 μB, which marks it as trivalent, or nearly so. The real trivalent ion has no moment in its ground state, since its orbital moment, which is left out here, cancels its spin. r²SCAN+U+rVV10 also puts its one empty majority-spin 4f level at or just above the Fermi level, which closes any real gap or makes it far too narrow.", "The magnetic order is undecided, since an order that lay near or below parallel spins in rougher runs has no final run on this structure.", "Occupations of the d shells' natural orbitals, out of 1 for each spin, with U = 1 eV on Cr: Cr2, majority 0.95, 0.85, 0.37, 0.32, 0.31 and minority 0.31, 0.28, 0.22, 0.17, 0.16; Cr1, majority 0.96, 0.48, 0.39, 0.36, 0.35 and minority 0.34, 0.33, 0.27, 0.24, 0.20.", "The electrons with a U may settle in several states, and this is the lowest that a search found in this cell. The orbitals with a U have less symmetry than the starting structure, and the atoms were free to follow.", "Any gap is under 0.05 eV, as the valence and conduction bands touch or nearly do. They are at most 0.03 eV apart. r²SCAN puts europium's filled 4f states too high, which often closes a gap, and then makes its magnetic order unreliable. In that functional the crystal's electrons nearly fill whole bands, so the real one may well be a semiconductor."]}, "run_times": {"relaxation_and_ground_state": ["The learned potential PET-OMat, first guess at the structure, which DFT may not use (15 atoms): 10 s on 4 vCPUs (Intel Xeon).", "r²SCAN+U+rVV10 single point, 58 runs (spin-polarised): from 5 s (15 atoms, 40 k-points) to 5.0 min (60 atoms, 48 k-points, light settings) on 16 vCPUs, summing to 45 min.", "r²SCAN+U+rVV10 search for the lowest filling of the orbitals, 2 runs (15 atoms, 12 k-points, spin-polarised, light settings): 5.7 to 9.5 min each on 4 vCPUs (Intel Xeon).", "r²SCAN+U+rVV10 search for the lowest filling of the orbitals (60 atoms, 8 k-points, spin-polarised, light settings): 2.5 min on 16 vCPUs (AMD EPYC).", "r²SCAN+U+rVV10 relaxation, 16 runs (spin-polarised): from 9 s (15 atoms, 90 k-points, 2 steps) to 38 min (60 atoms, 192 k-points, 7 steps) on 16 vCPUs, summing to 1.7 h.", "r²SCAN+U+rVV10 relaxation (60 atoms, 192 k-points, spin-polarised, 9 steps): 36 min on 32 vCPUs (Intel Xeon).", "r²SCAN+U+rVV10 single point with band energies, 3 runs (30 atoms, 275 k-points, spin-polarised): from 81 s (bands at 198 k-points) to 2.8 min (bands at 67 k-points) on 16 vCPUs, summing to 5.7 min.", "Together these used 62 vCPU-hours."]}}